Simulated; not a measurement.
{"formula": "Fr2FeTe2", "space_group": "Ibam", "property": "relaxed structure and formation energy", "method": {"name": "r²SCAN+rVV10", "program": "dft", "known_error": "On compounds with a large volume per atom in our tests, it missed measured formation enthalpies by 0.06 eV per atom and volumes by 1.7% on average."}, "notes": ["DFT took every step of the relaxation. No distortion of lower symmetry was looked for, except any that an order of spins or orbitals brings, so the crystal may be unstable against one.", "The values with spin–orbit coupling rest on a further run, with no atom moved and the spins started along c. All the others leave it out.", "The hull is built from a list of measured and predicted phases of these elements, in the same method. Most of those were relaxed by a learned potential and then loosely by DFT, which in a few left the potential's cell as it was.", "Our list of phases has no other structure of this formula, so none was compared.", "Nearly all the compounds of Fr from which the hull is built are copies of like elements' compounds, so a missing competing phase is likelier than usual.", "Francium has no stable isotope, so this crystal is radioactive.", "Its gap is called direct or indirect in the zone of the magnetic cell, which is twice as large as the crystal's primitive cell and folds its bands.", "r²SCAN's large moments can open a gap in a chalcogenide or pnictide of Fe, Co or Ni that is really a metal, as FeSe is, though a real gap may also be over twice as wide.", "r²SCAN+rVV10 can choose the wrong magnetic order, or give one to a crystal that really has none.", "r²SCAN puts the magnetic metals Cr, Fe and Co too low in energy beside many of their compounds, so this crystal's energy above the hull may be too high."], "caution": "Some of these results are doubtful; see the notes after them.", "structure": {"cell": {"a": 7.986, "b": 15.436, "c": 6.964}, "sites": [["Fr", "8j", 0.167, 0.3522, 0], ["Fe", "4a", 0, 0, 0.25], ["Te", "8j", 0.1749, 0.0955, 0]], "relaxed_in": "r²SCAN+rVV10", "before_relaxation": {"source": "a guess, made by putting other elements into another crystal's structure, with its cell estimated from like compounds, by learned potentials and a fit to DFT's volumes", "space_group": "Ibam", "cell": {"a": 8.079, "b": 15.563, "c": 7.174}, "sites": [["Fr", "8j", 0.1724, 0.3544, 0], ["Fe", "4a", 0, 0, 0.25], ["Te", "8j", 0.1724, 0.0968, 0]]}}, "values": {"formation_energy_eV_per_atom": -0.807, "energy_above_hull_meV_per_atom": 45, "band_gap_eV": 0.94, "gap_is_direct": true, "least_direct_gap_eV": 0.94, "density_g_per_cm3": 5.86, "volume_Å3_per_atom": 42.92, "magnetic_order": "antiferromagnetic", "kind_of_order_is_decided_in_this_method": false, "net_moment_μB_per_formula_unit": 0.0, "formation_energy_with_spin_orbit_eV_per_atom": -0.807, "band_gap_with_spin_orbit_eV": 0.94, "dimensions_of_bonding": 3, "is_polar": false, "nearest_neighbours_Å": {"Fe–Te": 2.67, "Fr–Te": 3.79}, "neighbours": {"Fr": "6 Te at 3.79 to 4.14 Å and 2 Fe at 3.91 Å", "Fe": "4 Te at 2.67 Å [FeTe₄ tetrahedron, angles 99 to 117°]", "Te": "2 Fe at 2.67 Å (81° apart) and 6 Fr at 3.79 to 4.14 Å"}, "shortest_distances_of_other_pairs_Å": {"Fe–Fe": 3.48}, "lowest_mixture_of_other_formulas": [{"formula": "Fr7Fe4Te8", "space_group": "Cc", "share_of_atoms": 0.844, "formation_energy_eV_per_atom": -0.822, "structure_is_by_analogy": true}, {"formula": "Fr2Te", "space_group": "Pnma", "share_of_atoms": 0.133, "formation_energy_eV_per_atom": -1.177, "structure_is_by_analogy": true}, {"formula": "Fe", "share_of_atoms": 0.022}], "energy_above_that_mixture_meV_per_atom": 45}, "notes_on_the_results": {"notes": ["Through its 4 Te, Fe shares edges with 2 Fe. That count leaves out Fr.", "The formation energy is relative to bcc Fr (a calculated form, as the solid has never been made), ferromagnetic bcc Fe and trigonal Te.", "The relaxed crystal is itself among the listed phases, one built by analogy.", "The magnetic order is undecided, since the lowest states are too close to rank with confidence."]}, "run_times": {"relaxation_and_ground_state": ["r²SCAN+rVV10 single point, 6 runs (10 atoms): from 47 s (48 k-points, light settings) to 2.2 min (48 k-points, spin-polarised, light settings) on 4 vCPUs (Intel Xeon), summing to 10 min.", "r²SCAN+rVV10 single point, 9 runs (spin-polarised): from 27 s (20 atoms, 24 k-points, light settings) to 2.4 min (40 atoms, 16 k-points, light settings) on 16 vCPUs (Intel Xeon), summing to 11 min.", "r²SCAN+rVV10 relaxation, 3 runs (spin-polarised): from 1.9 min (20 atoms, 48 k-points, 2 steps) to 4.0 min (10 atoms, 48 k-points, 10 steps) on 16 vCPUs (Intel Xeon), summing to 9.5 min.", "r²SCAN+rVV10 single point with band energies, 3 runs (20 atoms, spin-polarised): from 64 s (18 k-points, bands at 10 k-points) to 2.4 min (48 k-points, bands at 54 k-points) on 16 vCPUs (Intel Xeon), summing to 4.6 min.", "r²SCAN+rVV10+SOC single point with band energies (20 atoms, 18 k-points, bands at 10 k-points): 9.8 min on 16 vCPUs (Intel Xeon).", "Together these used 9.9 vCPU-hours."]}}